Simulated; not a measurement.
{"formula": "KAsSe2", "space_group": "Cc", "property": "relaxed structure and ground state", "method": {"name": "rev-vdW-DF2", "program": "VASP 6.6.1", "in_general": "The crystal is relaxed with density functional theory in VASP, a plane-wave PAW code, using rev-vdW-DF2, a nonlocal van der Waals functional, with spin. DFT starts from a learned potential's guess (PET-MAD or PET-OMat) where that lies near the starting structure, and from the starting structure too where the guess goes far. A few collinear magnetic orders are tried wherever a moment survives, and the relaxation keeps the starting symmetry unless such an order lowers it. All this is at 0 K, for perfectly ordered crystals, without zero-point energy, spin–orbit coupling or a Hubbard U. VASP gives the energies, forces and stresses, and our own optimiser moves the atoms and the cell, with the stress corrected for the finite cutoff.", "caveats": ["It is sometimes given in P1, a subgroup of this structure's Cc."]}, "structure": {"cell": {"a": 7.766, "b": 10.439, "c": 12.725, "beta": 108.72}, "sites": [["K", "4a", 0, 0.0246, 0], ["K", "4a", 0.0652, 0.2796, 0.7688], ["As", "4a", 0.0138, 0.4302, 0.448], ["As", "4a", 0.0671, 0.3394, 0.1788], ["Se", "4a", 0.3054, 0.4885, 0.2095], ["Se", "4a", 0.3518, 0.2244, 0.0094], ["Se", "4a", 0.3397, 0.0486, 0.7458], ["Se", "4a", 0.3739, 0.1336, 0.4804]], "relaxed_in": "rev-vdW-DF2", "starting_structure": "a calculated one from the Materials Project", "before_relaxation": {"space_group": "Cc", "cell": {"a": 7.836, "b": 10.796, "c": 12.763, "beta": 107.81}, "sites": [["K", "4a", 0, 0.014, 0], ["K", "4a", 0.0596, 0.2744, 0.7615], ["As", "4a", 0.0119, 0.4261, 0.4442], ["As", "4a", 0.0746, 0.3511, 0.1783], ["Se", "4a", 0.3071, 0.4932, 0.2112], ["Se", "4a", 0.3431, 0.2189, 0.0012], ["Se", "4a", 0.3488, 0.0459, 0.7471], ["Se", "4a", 0.3921, 0.1241, 0.4842]]}}, "values": {"volume_Å3_per_atom": 30.54, "density_g_per_cm3": 3.7, "formation_energy_eV_per_atom": -0.609, "band_gap_eV": 1.38, "least_direct_gap_eV": 1.47, "magnetic_order": "none"}, "measured": ["Measured at an unlisted temperature: a = 7.750 Å, b = 10.576 Å, c = 12.627 Å and β = 107.87° (Sheldrick and Häusler, Zeitschrift für anorganische und allgemeine Chemie 561, 139, 1988; COD 1540955). The relaxed volume is 0.8% smaller. In the measured cell, the relaxed fractional coordinates put every atom within 0.10 Å of its measured place."], "notes_on_the_results": {"notes": ["Relaxed KAsSe₂: space group Cc, 16 atoms in the primitive cell, 30.54 Å³ per atom, 3.70 g/cm³", "Neighbours: K1 has 7 Se at 3.35 to 3.69 Å and 2 As at 3.65 and 3.94 Å [1 more As at 4.28 Å]. K2 has 7 Se at 3.18 to 3.58 Å and 2 As at 3.87 and 3.89 Å [2 more As at 4.13 to 4.14 Å]. As1 has 3 Se (1 at 2.33, 1 at 2.48 and 1 at 2.50 Å) and 1 K at 3.65 Å. As2 has 3 Se (1 at 2.35, 1 at 2.49 and 1 at 2.51 Å) and 2 K at 3.87 and 3.94 Å. Se1 and Se2 have 1 As at 2.33 to 2.35 Å and 4 K at 3.18 to 3.52 Å. Se3 and Se4 have 2 As at 2.48 to 2.51 Å (96° apart) and 3 K at 3.27 to 3.69 Å.", "Formation energy: −0.609 eV per atom, from bcc K (space group Im-3m), grey As (space group R-3m) and trigonal Se (space group P3_121).", "Magnetism: no moments survive from a start with parallel spins.", "Band gap (rev-vdW-DF2): 1.38 eV, indirect, from a point near k = (0, 0.29, 0) to a point near k = (0.05, 1, −0.23). The least direct gap is 1.47 eV, at a point near k = (0.05, 1, −0.23). Here k is in the reciprocal axes of the conventional cell."]}, "run_times": {"this_calculation": ["The learned potential PET-MAD, first guess at the structure, which DFT may not use (16 atoms): 12 s on 4 vCPUs (Intel Xeon).", "VASP, rev-vdW-DF2 single point, 2 runs (16 atoms): 67 s (12 k-points, spin-polarised, light settings) and 89 s (45 k-points) on 32 vCPUs (AMD EPYC).", "The learned potential PET-OMat, finite-difference Hessian to precondition DFT's relaxation (16 atoms): 11 s on 4 vCPUs (AMD EPYC).", "VASP, rev-vdW-DF2 relaxation (16 atoms, 12 k-points, 4 steps): 2.1 min on 32 vCPUs (AMD EPYC).", "VASP, rev-vdW-DF2 single point with band energies (16 atoms, 24 k-points, bands at 133 k-points): 3.8 min on 32 vCPUs (AMD EPYC).", "Together these used 4.6 vCPU-hours."]}}